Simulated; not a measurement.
{"formula": "BaSr2O3", "space_group": "P-3m1", "property": "point defect", "of": {"defect": "Sr on Ba's site"}, "method": {"name": "HSE06 supercell at one k-point, with the atoms held where r²SCAN left them after a search in PBEsol, and corrected for its size", "program": "VASP 6.6.1, with our DFT code for the band gap and the permittivities, and pydefect 0.10.1 for the correction", "known_error": "This sort of defect wasn't checked systematically, but donors' levels deeper than 0.1 eV were 0.3 eV from measured ones on average, and anion vacancies' 0.5 eV."}, "notes": ["Charges from +2 to −2 were calculated, in a supercell of 54 atoms whose images lie 11.2 Å apart. There, at one mean-value k-point, away from Γ, VASP relaxed 17 defect structures with PBEsol, and then, with r²SCAN, the best at each charge that the defect held. A relaxation stops, often at its first step in the second functional, once it is predicted to gain under 4 meV more in the first or 8 meV in the second, and that gain is counted. One that runs out of steps may have up to 50 meV left. The size correction (after Kumagai and Oba) uses a static permittivity of 23 to 25 by axis.", "An electron that might trap itself beside it wasn't sought.", "The remaining notes are on the crystal's structure and ground state.", "The gap in r²SCAN is typically 20 to 30% too narrow, by our tests."], "caution": "Some of these results are doubtful; see the notes after them.", "structure": {"cell": {"a": 3.731, "c": 9.195}, "sites": [["Ba", "1a", 0, 0, 0], ["Sr", "2d", "1/3", "2/3", 0.3404], ["O", "1b", 0, 0, 0.5], ["O", "2d", "1/3", "2/3", 0.8189]], "relaxed_in": "r²SCAN", "starting_structure": "a calculated one from the Open Quantum Materials Database"}, "values": {"stable_charges": null, "transition_levels": null}, "ground_state": {"method": "r²SCAN", "program": "our DFT code", "energy_above_hull_meV_per_atom": 20, "magnetic_order": "none"}, "notes_on_the_results": {"notes": ["VASP then ran HSE06 on three of the defect's structures and on the perfect cell, with the atoms held. Those are the states that were stable in r²SCAN or might become so, and the hybrid hasn't tested any other charge. The valence-band top is the perfect cell's highest level, moved by r²SCAN's step from its k-point to the true top, and the gap of 4.2 eV is HSE06's by our DFT code.", "Its levels in HSE06 aren't settled, since the study in r²SCAN, with self-interaction taken out, traps a hole on it, and the hybrid binds it less than that study does, and by under 0.6 eV if at all, on a structure from that study.", "Counting from the valence-band top, the study from r²SCAN's energies, in the same gap, has (+1/0) at 0.47 eV. That study's energy at a charge of +1 isn't plain r²SCAN's, whose self-interaction tends to spread a carrier. The trapped hole's energy is taken from its orbital, as calculated in the same structure without that carrier. Not all of that study's levels are settled.", "These further numbers aren't settled. By HSE06's own states, at +2, +1 and 0, (+2/+1) lies 0.14 eV above the valence-band top, and (+1/0) lies 0.21 eV above the valence-band top. The energy of so spread a hole depends on the cell. At its one k-point, the perfect crystal's highest filled level lies 0.08 eV below the valence-band top, and the hole gains up to 0.13 eV by exchange with itself."]}, "run_times": {"this_property": ["Our DFT code, r²SCAN single point (6 atoms, 72 k-points): 3 s on 4 vCPUs (Intel Xeon 6975P-C).", "Our DFT code, HSE06 single point with band energies (6 atoms, 50 k-points, bands at 1 k-point): 14 s on 16 vCPUs (AMD EPYC).", "Our DFT code, r²SCAN single point with band energies (6 atoms, 243 k-points, bands at 4 k-points): 5 s on 4 vCPUs (Intel Xeon 6975P-C).", "Our DFT code, r²SCAN DFPT Γ-point phonons, permittivity and Born charges with their ground state (6 atoms, 72 k-points, further k-points of its own for the field's response): 23 s on 4 vCPUs (Intel Xeon Platinum 8488C).", "pydefect, finite-size charge corrections, 18 runs: 2 to 4 s each on 4 vCPUs, summing to 43 s.", "Its runs, timed or not, include those on the perfect crystal, and the semilocal search for the defect's structures."]}}